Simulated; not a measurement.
{"formula": "Pr2Zn17", "space_group": "P6_3/mmc", "property": "orbital make-up of the electronic states", "method": {"name": "r²SCAN, with Löwdin's projections of the states", "program": "our DFT code", "known_error": "In our tests on 61 crystals, our DFT code and VASP agreed within 0.05 eV on a centre and 1 point on a share nine times in ten, but another choice of orbitals often changes a share by 10 to 60% of itself, and typically moves a centre by 0.1 eV, or by 0.3 for an early metal's d and 0.7 for a metal's p."}, "notes": ["Our DFT code projects the states on free atoms' orbitals, made orthogonal by Löwdin's method, and our own script averages over energy, so counts and shares are approximate.", "A shell's centre is the mean energy of the middle 80% of its filled states, over all its element's atoms, and its marks are the means around their 10% and 90% points. Its count includes its share of the bonds, so a formally empty shell has one too.", "In our tests against measurement (in arXiv:1505.05245 and arXiv:2007.11150), r²SCAN put the d states of Zn and Cd 1.6 to 3.2 eV too high.", "Energies are from the Fermi level, and states are counted down to −17 eV. A shell may have gaps between its marks, so its centre is a mean and needn't be a level. Weight in a distant band can pull a mark far out, and the centre too.", "Densities of states are of both spins, and are converged to about 5%, except beside narrow peaks and in dips. Those at the Fermi level are averaged over about 0.1 eV, so beside a steep edge they take in its tail.", "The d shell of Pr is wide enough to take in part of the neighbours' states, so its weight in the filled states and at the Fermi level can be too high.", "The remaining notes are on the crystal's structure and ground state.", "Pr is calculated as trivalent, with its 4f electrons held in the core, so their moment and levels are left out. Its PAW file is pslibrary's, regenerated with an added f projector that was set by agreement with VASP."], "caution": "Some of these results are doubtful; see the notes after them.", "structure": {"cell": {"a": 8.967, "c": 8.731}, "sites": [["Pr", "2b", 0, 0, 0.25], ["Pr", "2c", "1/3", "2/3", 0.25], ["Zn", "4f", "1/3", "2/3", 0.604], ["Zn", "6g", 0.5, 0, 0], ["Zn", "12j", 0.3742, 0.0441, 0.25], ["Zn", "12k", 0.1628, 0.3256, 0.0176]], "relaxed_in": "r²SCAN", "starting_structure": "a calculated one from the Materials Project"}, "values": {"filled_shells": {"Pr 5d": {"electrons_per_atom": 3.4, "centre_eV": -2.05, "lower_mark_eV": -6.5, "upper_mark_eV": -0.4}, "Zn 3d": {"electrons_per_atom": 10.0, "centre_eV": -7.68, "lower_mark_eV": -8.4, "upper_mark_eV": -7.1}}, "states_at_the_fermi_level_per_eV_per_atom": 0.23, "mean_states_per_eV_per_atom_in_ranges_from_the_fermi_level": {"−1.5 to 0 eV": 0.35, "−0.3 to 0 eV": 0.3, "0 to 0.3 eV": 0.18, "0 to 1.5 eV": 0.2}, "shares_at_the_fermi_level_percent": {"Pr 5d": 33, "Zn 3d": 2, "the rest": 65}, "states_at_the_fermi_level_per_eV_per_atom_of_its_element": {"Pr 5d": 0.73, "Zn 3d": 0.006}}, "ground_state": {"method": "r²SCAN", "program": "our DFT code", "energy_above_hull_meV_per_atom": 0, "magnetic_order_without_4f_moments": "none"}, "notes_on_the_results": {"notes": ["Within 1.5 eV of the Fermi level the density of states, per eV and atom and averaged over about 0.1 eV, is highest (0.46) at −1.15 eV. It stays above half of that from −2.98 to −0.03 eV, which reaches beyond those 1.5 eV. Within 1.5 eV of the Fermi level it is lowest (0.15) at +0.70 eV.", "The rest of the states lies in shells that aren't named, such as most elements' outer s, or in no orbital, as between the atoms. At the Fermi level it is so large that the named shells are a poor description. Most metals' empty p shells aren't projected on, so their neighbours' counts and shares take in part of that weight."]}, "run_times": {"this_property": ["Our DFT code, r²SCAN single point with density of states (38 atoms, 100 k-points, 648-point k-mesh for the density of states): 2.9 min on 16 vCPUs (Intel Xeon)."]}}